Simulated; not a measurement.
{"formula": "Mg2CdTeSe2", "space_group": "Cmc2_1", "property": "effective masses", "method": {"name": "r²SCAN+rVV10 without spin–orbit coupling or phonons, as the bare bands' conductivity masses, averaged over each edge's carriers at 300 K", "program": "The DFT code and BoltzTraP2 26.3.1", "known_error": "In our tests against HSE06 with spin–orbit coupling, r²SCAN's mean masses were 8% off for the electrons of 12 semiconductors and 13% off for the holes of nine, which were mostly too light."}, "notes": ["A carrier's mass is the harmonic mean over directions.", "The distance to the next band is the least at one k-point, among the states within 0.1 eV of the edge.", "Spin–orbit coupling on its heavy atoms can change the masses markedly.", "The remaining notes are on the crystal's structure and ground state.", "The gap in r²SCAN+rVV10 is typically 20 to 30% too narrow, by our tests.", "With spin–orbit coupling a gap in r²SCAN+rVV10 is usually too narrow, so it needn't be nearer the real one than the gap without."], "values": {"electron_mass_mₑ": 0.19, "electron_masses_by_direction_mₑ": {"along c": 0.19, "along a": 0.19, "along b": 0.2}, "electron_density_of_states_mass_mₑ": 0.19, "effective_density_of_conduction_states_at_300_K_per_cm3": 2.1e+18, "conduction_bottom_at": "Γ", "distance_to_the_next_conduction_band_eV": 0.75, "hole_mass_mₑ": 1.4, "hole_masses_by_direction_mₑ": {"along a": 0.94, "along b": 1.9, "along c": 2.1}, "hole_density_of_states_mass_mₑ": 1.6, "effective_density_of_valence_states_at_300_K_per_cm3": 5.2e+19, "valence_top_at": "Γ", "distance_to_the_next_valence_band_eV": 0.0}, "structure": {"cell": {"a": 13.077, "b": 7.498, "c": 7.064}, "sites": [["Mg", "8b", 0.1778, 0.156, 0], ["Cd", "4a", 0, 0.3163, 0.4743], ["Te", "4a", 0, 0.3206, 0.8734], ["Se", "8b", 0.1733, 0.1613, 0.3641]], "relaxed_in": "r²SCAN+rVV10", "starting_structure": "a calculated one from the Alexandria database"}, "ground_state": {"method": "r²SCAN+rVV10", "program": "dft", "energy_above_hull_meV_per_atom": 57, "magnetic_order": "none"}, "run_times": {"this_property": ["r²SCAN+rVV10 single point with band energies, 6 runs (12 atoms, 36 k-points): from 11 s (bands at 36 k-points) to 46 s (bands at 320 k-points) on 16 vCPUs (AMD EPYC), summing to 2.9 min.", "BoltzTraP2, band interpolation and Boltzmann transport (12 atoms, 5 bands, 484 irreducible k-points): 14 s on 4 vCPUs (AMD EPYC).", "Together these used 47 vCPU-minutes."]}}